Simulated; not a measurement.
{"formula": "RbKHgCl4", "space_group": "P2_1/m", "property": "refractive index and optical absorption", "method": {"name": "r²SCAN+rVV10 by independent particles, moved to HSE06's gap, without excitons, local fields, phonons or spin–orbit coupling", "program": "dft", "known_error": "In our tests on 54 crystals with direct gaps over 1.2 eV, it missed the refractive index measured below the gap by 3% on average, while Abbe numbers were about a quarter too high, and absorption near the edge was often only half the measured."}, "notes": ["If p, d or f levels of Hg form a band edge, spin–orbit coupling mixes them, which can shrink the spread between polarisations.", "The onsets rest on HSE06's gap, which is too narrow in such halides, and leave out excitons, which lower a real edge and so take back part of that error. In our tests on five, that gap lay from 1.5 eV under the measured edge of absorption to 0.3 above it.", "The remaining notes are on the crystal's structure and ground state.", "The gap of a halide in r²SCAN+rVV10 is typically 25 to 35% too narrow, by our tests."], "structure": {"cell": {"a": 7.284, "b": 7.045, "c": 8.851, "beta": 107.7}, "sites": [["Rb", "2e", 0.2449, 0.25, 0.0556], ["K", "2e", 0.2228, 0.25, 0.5602], ["Hg", "2e", 0.7572, 0.25, 0.6821], ["Cl", "2e", 0.5547, 0.25, 0.4016], ["Cl", "2e", 0.5774, 0.25, 0.8795], ["Cl", "4f", -0.007, 0.0112, 0.2576]], "relaxed_in": "r²SCAN+rVV10", "starting_structure": "a calculated one from the Alexandria database"}, "values": {"refractive_index_at_long_wavelengths": 1.7, "electronic_permittivity": 2.87, "refractive_index_at_589_nm": 1.73, "refractive_index_at_589_nm_by_polarisation": {"along b": 1.71, "at 13° from a": 1.74, "at 31° from c": 1.74}, "birefringence_at_long_wavelengths": 0.035, "birefringence_at_589_nm": 0.034, "abbe_number": 27, "onset_of_direct_absorption_at_1_per_μm_eV": 4.15, "onset_above_band_gap_eV": 0.03, "onset_of_direct_absorption_at_10_per_μm_eV": 4.64, "direct_absorption_at_589_nm_per_μm": 0, "efficiency_of_an_ideal_solar_cell_0.5_μm_thick_by_direct_absorption_percent": 0.0}, "ground_state": {"method": "r²SCAN+rVV10", "program": "dft", "energy_above_hull_meV_per_atom": 42, "magnetic_order": "none"}, "notes_on_the_results": {"notes": ["Every transition is moved up by 0.90 eV, which makes the least direct gap 4.12 eV, as in HSE06. That is also its band gap, to within 0.02 eV.", "The transition across r²SCAN+rVV10's least direct gap, at Γ, is allowed: its Kane energy 2|p|²/m is 1.23 eV, as a mean over polarisations.", "Some polarisation reaches 1 per μm at 4.12 eV, and at 4.56 eV all of them do, a spread of 0.45 eV. The first polarisation lies along b and the last at 7° from a, 90° apart.", "Up to 11 eV, the mean ε₂, smoothed by 0.1 eV, has peaks of 2.7 at 5.4 eV, 1.7 at 6.8 eV and 4.4 at 10.2 eV."]}, "run_times": {"this_property": ["HSE06 single point with band energies (14 atoms, 18 k-points, bands at 3 k-points): 36 s on 16 vCPUs (Intel Xeon).", "r²SCAN+rVV10 single point with independent-particle optics (14 atoms, 40 k-points, 142 bands, k·p interpolation between the k-points): 2.3 min on 4 vCPUs (Intel Xeon).", "r²SCAN+rVV10 single point with independent-particle optics (14 atoms, 40 k-points, 1 k-point for the optics, 32 empty bands): 76 s on 4 vCPUs (Intel Xeon).", "Together these used 24 vCPU-minutes."]}}